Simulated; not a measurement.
{"formula": "Na2AlCrO4", "space_group": "P2/m", "property": "effective masses", "method": {"name": "r²SCAN+U without spin–orbit coupling or phonons, as the bare bands' conductivity masses, averaged over each edge's carriers at 300 K", "program": "The DFT code and BoltzTraP2 26.3.1"}, "notes": ["A carrier's mass is the harmonic mean over directions.", "The distance to the next band is the least at one k-point, among the states within 0.1 eV of the edge.", "The moments are held in their order, which a real crystal may have lost at 300 K. Another order, even of nearly the same energy, can halve or double a heavy mass.", "These masses can depend strongly on the U, and with the same U two codes differed by a quarter in one of our tests. Real carriers in such a crystal may hop as small polarons, which are left out.", "The remaining notes are on the crystal's structure and ground state.", "In our tests on oxides, the gap in r²SCAN with a U missed measured ones by 0.5 eV on average, and was about as often too wide as too narrow.", "r²SCAN+U can choose the wrong magnetic order, or give one to a crystal that really has none."], "caution": "Some of these results are doubtful; see the notes after them.", "structure": {"cell": {"a": 5.085, "b": 2.914, "c": 5.545, "beta": 107.58}, "sites": [["Na", "1a", 0, 0, 0], ["Na", "1e", 0.5, 0.5, 0], ["Al", "1f", 0, 0.5, 0.5], ["Cr", "1g", 0.5, 0, 0.5], ["O", "2m", 0.2219, 0, 0.6923], ["O", "2n", 0.2569, 0.5, 0.3047]], "relaxed_in": "r²SCAN+U (U = 1 eV on Cr)", "starting_structure": "a calculated one from the Alexandria database"}, "values": {"electron_mass_mₑ": 2.1, "electron_masses_by_direction_mₑ": {"along b": 1.4, "at 2° from a": 1.9, "at 2° from the normal to the ab plane": 6.1}, "electron_density_of_states_mass_mₑ": 2.2, "effective_density_of_conduction_states_at_300_K_per_cm3": 8.4e+19, "distance_to_the_next_conduction_band_of_its_spin_eV": 0.42, "hole_mass_mₑ": 4.0, "hole_masses_by_direction_mₑ": {"along b": 2.0, "at 8° from [101]": 5.1, "at 3° from [10−1]": 22}, "hole_density_of_states_mass_mₑ": 5.4, "effective_density_of_valence_states_at_300_K_per_cm3": 3.1e+20, "distance_to_the_next_valence_band_of_its_spin_eV": 0.05}, "ground_state": {"method": "r²SCAN+U", "program": "dft", "energy_above_hull_meV_per_atom": 18, "magnetic_order": "antiferromagnetic"}, "notes_on_the_results": {"notes": ["The magnetic cell is twice as large as the crystal's primitive cell. That folds the bands, so the next band can be the same one, brought from another wavevector."], "on_the_method": {"known_error": "We have no test on magnets or on bands as narrow as its holes', whose masses depend strongly on the functional and the U, and whose real carriers often hop as small polarons."}}, "run_times": {"this_property": ["r²SCAN+U single point with band energies, 5 runs (16 atoms, 240 k-points, spin-polarised): from 7 s (bands at 71 k-points) to 38 s (bands at 320 k-points) on 16 vCPUs, summing to 1.9 min.", "BoltzTraP2, band interpolation and Boltzmann transport (16 atoms, 10 bands, 429 irreducible k-points): 11 s on 4 vCPUs (Intel Xeon).", "Together these used 31 vCPU-minutes."]}}